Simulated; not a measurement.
{"formula": "CaIn2P2", "space_group": "P6_3/mmc", "property": "point defect", "of": {"defect": "In vacancy"}, "method": {"name": "r²SCAN supercell at one k-point, searched from several starting structures in PBEsol, corrected for its size, and set against HSE06's band edges", "program": "VASP 6.6.1, with our DFT code for the band edges and the permittivity, and pydefect 0.10.1 for the correction", "known_error": "This sort of defect wasn't checked systematically, but donors' levels deeper than 0.1 eV were 0.4 eV from measured ones on average, and anion vacancies' 0.6 eV; formation energies were 0.5 eV off for Schottky and Frenkel pairs, nearly all in halides, and a like calculation of neutral oxygen vacancies was 0.8 eV off."}, "notes": ["Charges from +3 to −3 were calculated, in a supercell of 70 atoms whose images lie 10.7 Å apart. There, at one mean-value k-point, away from Γ, VASP relaxed 26 defect structures with PBEsol, and then, with r²SCAN, the best at each charge that the defect held. A relaxation stops, often at its first step in the second functional, once it is predicted to gain under 4 meV more in the first or 8 meV in the second, and that gain is counted. One that runs out of steps may have up to 50 meV left. The size correction (after Kumagai and Oba) uses a static permittivity of 15.9 to 19.5 by axis.", "Two or more of the vacancy's holes can bond the anions around it in many ways, and the search began from few of those. In our tests on cations' vacancies a wider one lowered some states by over 1 eV, and changed the stable charges of 25 of 38, mostly by adding a positive one low in the gap. So at the charges that hold that many holes the energy may be too high, and a stable charge or a level may be missing or wrong. Whether a charge more positive than −2 is stable isn't known, since that turns on an energy that this method can't give.", "Only the nearest neighbours are listed, so longer bonds may be left out."], "structure": {"cell": {"a": 4.048, "c": 17.479}, "sites": [["Ca", "2a", 0, 0, 0], ["In", "4f", "1/3", "2/3", 0.1701], ["P", "4f", "1/3", "2/3", 0.6027]], "relaxed_in": "r²SCAN", "starting_structure": "a measured one from the Crystallography Open Database"}, "values": {"host_band_gap_eV": 1.12, "stable_charges": null, "transition_levels": [{"charges": "-2/-3", "above_valence_band_eV": null, "below_conduction_band_eV": null}], "formation_energy_with_fermi_level_at_valence_band_top_eV": {"-2": null, "-3": 2.95}, "formation_energy_with_fermi_level_in_mid_gap_eV": 1.27, "growth_for_these_energies": {"favours_the_defect": "most", "chemical_potentials_from_elements_at_0_K_eV": {"In": -0.49}, "in_equilibrium_with": ["solid InP from the Materials Project", "solid Ca₅P₈ from the Materials Project"]}, "opposite_growth": {"chemical_potentials_from_elements_at_0_K_eV": {"In": 0.0}, "in_equilibrium_with": ["elemental In"], "adds_to_formation_energy_eV": 0.49}}, "ground_state": {"method": "r²SCAN", "program": "our DFT code", "energy_above_hull_meV_per_atom": 0, "magnetic_order": "none"}, "notes_on_the_results": {"notes": ["Aligned by the mean electrostatic potential, HSE06's valence-band top lies 0.17 eV below r²SCAN's, and its conduction-band bottom 0.10 eV above r²SCAN's, whose gap is 0.84 eV with the supercell's settings. Unless it is said below, a deep level stays put while those edges move, so its depth changes by that edge's shift.", "The level (−2/−3) isn't settled: at a charge of −2, its hole might trap itself in so polar a crystal, and no distortion that would trap it was calculated. Whatever that state's energy, the charges −1 and −3 cross 0.19 eV above the valence-band top and 0.93 eV below the conduction-band bottom. It isn't known whether the defect can turn positive.", "At a charge of −1, its 3 nearest P (at first 2.62 Å away) move by under 0.05 Å on average, and its nearest In (at first 2.79 Å away) moves about 0.25 Å outwards. At a charge of −3, its 3 nearest P (at first 2.62 Å away) move about 0.05 Å outwards, and its nearest In (at first 2.79 Å away) moves about 0.6 Å inwards.", "At a charge of +1 it or the atoms near it can rearrange, but the best such structure that was found misses being stable by 0.44 eV where it comes nearest: one P atom nearby moves 2.6 Å, into the empty site, and then has 2 P at 2.25 to 2.28 Å.", "These further numbers aren't settled. A state at a charge of −2 isn't counted, since a carrier might trap itself more deeply. If it is counted, then by r²SCAN's own states, at +3, +2, +1, 0, −1, −2 and −3, (−1/−2) lies 0.09 eV above the valence-band top, and (−2/−3) lies 0.30 eV above the valence-band top.", "These numbers aren't settled, and are only for information. The charges that came out stable are 0, −1 and −3. With the Fermi level at the valence-band top, the formation energy came out at 3.94 eV at a charge of +3, 3.45 eV at +2, 3.00 eV at +1, 2.56 eV at 0, 2.57 eV at −1 and 2.85 eV or less at −2. A bound isn't a run's energy, but that of the next charge with a weakly bound carrier added. Counted from the valence-band top, the runs put the level (0/−1) at 0.01 eV and the level (−1/−3) at 0.19 eV.", "With the Fermi level less than 0.14 eV below the conduction-band bottom its energy is below zero, so it would form until it had pushed the Fermi level back.", "The remaining notes are on the crystal's structure and ground state.", "At its size, the gap in r²SCAN is typically 20 to 40% too narrow, by our tests, and can be under half the real one."]}, "run_times": {"this_property": ["Our DFT code, r²SCAN single point (10 atoms, 72 k-points): 11 s on 4 vCPUs (Intel Xeon Platinum 8488C).", "Our DFT code, HSE06 single point with band energies (10 atoms, 98 k-points, bands at 3 k-points): 84 s on 16 vCPUs (AMD EPYC).", "Our DFT code, r²SCAN single point with band energies (10 atoms, 98 k-points, bands at 4 k-points): 9 s on 4 vCPUs (AMD EPYC).", "Our DFT code, r²SCAN DFPT Γ-point phonons, permittivity and Born charges with their ground state (10 atoms, 128 k-points, further k-points of its own for the field's response): 95 s on 16 vCPUs (Intel Xeon).", "pydefect, finite-size charge corrections, 41 runs: 2 to 5 s each on 4 vCPUs, summing to 1.8 min.", "Its runs, timed or not, include those on the perfect crystal, and any on an element, but not those behind its hull of competing phases."]}}